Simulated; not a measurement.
{"formula": "ReO2", "space_group": "P2_1/c", "property": "magnetic moments under pressure", "method": {"name": "r²SCAN, from cells of slightly less and more volume with the shape and atoms relaxed, at 0 K", "program": "dft", "known_error": "In our tests of r²SCAN on three strongly magnetic metals, the net moment's fall with pressure was within 12% of the measured one in two of them, but three times too small in YFe₂, and in 29 crystals whose d ln m/d ln V was 1 or more, another meta-GGA found no magnetic order in half, and typically differed by a factor of two in the rest."}, "notes": ["The values leave out spin–orbit coupling.", "The remaining notes are on the crystal's structure and ground state.", "Without a U, r²SCAN can turn an insulating oxide or halide with moments into a metal.", "The magnetic orders were compared without spin–orbit coupling, which is strong on Re, and can change which is lowest.", "r²SCAN can give a metal moments that are too large, or that the real one lacks, and can choose the wrong order."], "values": {"log_moment_slope_with_log_volume": 2.58, "hydrostatic_bulk_modulus_GPa": 225}, "structure": {"cell": {"a": 5.503, "b": 4.882, "c": 5.571, "beta": 119.62}, "sites": [["Re", "4e", 0.2324, 0.0071, 0.2149], ["O", "4e", 0.1197, 0.6995, 0.37], ["O", "4e", 0.3887, 0.1818, 0.5941]], "relaxed_in": "r²SCAN", "starting_structure": "a calculated one from the Materials Project"}, "ground_state": {"method": "r²SCAN", "program": "dft", "energy_above_hull_meV_per_atom": 86, "magnetic_order": "antiferromagnetic"}, "notes_on_the_results": {"notes": ["With 2% less and more volume (steps of 0.02 in ln V), and the shape and atoms relaxed, in the same magnetic order, the pressure changes by +4.38 and −4.61 GPa, which is a bulk modulus of 225 GPa. Each 1% of volume changes a by 0.57%, b by 0.07% and c by 0.51%, and the angles too.", "The integral of the spin density's size, which is 0.43 μB per atom, changes by −5.19% when squeezed and by +5.13% when stretched, so d ln m/d ln V is 2.58.", "The remaining notes are on the crystal's structure and ground state.", "The crystal lies 86 meV per atom above another structure of this formula, a measured one (COD 9009092) in space group Pbcn.", "Spin–orbit coupling takes the ground state's density of states at the Fermi level from 0.09 to 0.13 per eV per atom."]}, "run_times": {"this_property": ["r²SCAN relaxation in a fixed cell, 7 runs (24 atoms, 336 k-points, spin-polarised): from 68 s (1 step) to 3.8 min (6 steps) on 16 vCPUs (Intel Xeon), summing to 17 min."]}}